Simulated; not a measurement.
{"material": "amorphous B₄₇Al₃₃Si₂₀ oxynitride with 45% N", "nominal_atomic_percent": {"Al": 14.31, "B": 20.38, "N": 25.49, "O": 31.15, "Si": 8.67}, "how_its_cells_were_made": "The learned potential PET-MAD-S 1.6 cooled 6 melts of about 99 atoms (starting temperature 3400 to 4200 K) at 93 to 120 K/ps, with its pressure corrected to DFT's, to 45% of their starting temperature, and then to 300 K in a few ps. VASP, in r²SCAN+rVV10 without spin, then relaxed each glass's atoms and volume at 0 K. Springs kept the hot anions from pairing. So fast a quench leaves more disorder than a real glass has, and the composition may really crystallise or unmix.", "cell": "Number 2 of 6. One cell's values scatter about the glass's.", "atoms_in_the_cell": {"Al": 14, "B": 20, "N": 26, "O": 30, "Si": 9}, "structure": {"method": "A learned potential's quench, last relaxed in r²SCAN+rVV10 by our DFT code.", "cubic_cell_side_angstrom": 10.273, "positions_angstrom": {"Al": [[2.69, 7.36, 0.1], [9.71, 4.04, 3.05], [7.82, 7.8, 0.19], [7.71, 5.33, 4.95], [4.13, 1.64, 9.54], [10.07, 1.44, 1.94], [1.89, 0.49, 4.11], [0.17, 6.83, 5.83], [8.86, 0.97, 4.16], [5.67, 9.32, 6.2], [5.1, 9.2, 0.97], [2.69, 8.45, 5.73], [0.46, 8.81, 8.68], [5.13, 6.59, 5.87]], "B": [[3.91, 4.53, 4.68], [6.61, 4.39, 7.28], [7.33, 2.46, 2.27], [1.55, 4.9, 9.9], [1.45, 6.42, 7.85], [9.07, 0.84, 9.72], [2.86, 2.52, 5.34], [4.39, 3.84, 6.96], [9.72, 6.8, 2.04], [2.55, 5.91, 6.16], [5.45, 5.39, 3.26], [1.63, 5.76, 1.88], [7.52, 5.92, 2.32], [3.59, 4.15, 0.47], [7.55, 5.22, 9.34], [8.01, 7.78, 6.06], [5.15, 4.37, 8.79], [2.85, 9.99, 9.47], [9.95, 9.09, 0.8], [2.08, 3.17, 1.18]], "N": [[8.84, 2.3, 9.84], [8.7, 2.4, 2.81], [8.73, 6.7, 5.47], [0.33, 0.11, 7.72], [6.0, 1.5, 9.57], [2.02, 8.85, 9.61], [8.36, 6.88, 1.75], [6.71, 4.05, 8.78], [8.28, 0.19, 8.65], [0.25, 5.64, 2.32], [6.08, 5.86, 2.07], [4.6, 4.89, 10.06], [2.84, 0.8, 8.5], [2.24, 10.15, 5.8], [9.71, 3.29, 7.34], [1.28, 5.33, 6.58], [3.5, 5.78, 5.19], [6.7, 9.19, 0.14], [2.33, 6.98, 1.94], [1.84, 6.08, 9.23], [2.24, 4.69, 1.02], [6.88, 6.38, 9.76], [5.25, 5.05, 7.25], [9.79, 0.2, 0.62], [3.9, 3.44, 5.69], [3.3, 2.77, 0.53]], "O": [[1.01, 2.71, 1.86], [7.39, 4.23, 6.25], [0.08, 8.25, 2.0], [8.08, 4.97, 3.25], [4.43, 4.49, 3.39], [1.78, 2.4, 6.35], [3.91, 10.21, 0.13], [2.62, 7.07, 7.02], [0.23, 0.67, 3.53], [9.56, 8.24, 10.02], [5.73, 9.76, 7.84], [8.65, 8.92, 6.48], [0.86, 3.8, 9.57], [0.1, 3.89, 4.69], [5.29, 9.51, 2.64], [4.49, 7.51, 0.43], [6.03, 5.83, 4.49], [6.63, 7.71, 6.23], [7.01, 3.27, 1.16], [8.88, 4.98, 9.38], [8.77, 1.12, 5.87], [4.39, 8.21, 5.68], [1.31, 7.69, 4.58], [7.84, 10.01, 3.49], [6.31, 1.72, 2.81], [0.37, 7.38, 7.57], [2.69, 2.04, 4.12], [4.34, 3.25, 8.22], [2.36, 9.49, 3.01], [5.8, 0.27, 5.02]], "Si": [[0.52, 3.72, 6.25], [1.6, 8.11, 2.93], [6.63, 10.23, 9.09], [9.65, 3.55, 8.93], [7.12, 2.66, 9.91], [6.27, 0.19, 3.48], [9.02, 0.14, 7.1], [5.5, 6.18, 0.46], [1.8, 0.74, 7.18]]}}, "density": {"method": "The volume that VASP's r²SCAN+rVV10 gave after the learned potential's quench.", "known_error": "It was 4% from the measured density (root mean square) in 45 oxide glasses and dense films.", "g_per_cm3": 2.59}, "thermal_conductivity": {"method": "Calculated by the harmonic theory of Allen and Feldman, in r²SCAN+rVV10 without spin, by our plane-wave PAW DFT code. That relaxed the cell's atoms again at its volume, to 0.003 eV/Å, and found its force constants by perturbation theory, at 500 eV and Γ. They were interpolated to 4×4×4 wavevectors, with the long-ranged forces of the Born charges. A mode's diffusivity sums its couplings to the others by the heat flux, and we gave that sum's delta function a Gaussian's standard deviation of 1.9 meV, which is four spacings of the lower half of the modes. The modes have Bose–Einstein statistics, and the structure is frozen at every temperature. Anharmonicity, the long free paths of sound waves, any electrons' heat and a film's interfaces are left out.", "known_error": "It usually reads low, and it failed its check on films. For about 55 bulk oxide glasses at room temperature, it gave a median 0.8 of the measured value, and 0.65 to 1.1 for eight in ten. About a quarter of those were measured as diffusivities, which we multiplied by our own heat capacities. For 19 oxide and nitride films the median was 0.8 too, but that range was 0.5 to 1.6, and it predicted the changes between one laboratory's films no better than assuming none. In–Zn and In–Ga–Zn oxides read 0.45 to 0.75, and no oxide of Hf or Zr could be checked. Other temperatures are nearly unchecked, and the cold values can be much lower still, as Si₃N₄'s was at 100 K.", "at_300_k_w_per_m_k": 1.06, "along_x_y_and_z_at_300_k_w_per_m_k": [1.08, 1.02, 1.09], "by_temperature_w_per_m_k": {"100 K": 0.428, "150 K": 0.657, "200 K": 0.831, "250 K": 0.961, "300 K": 1.06, "400 K": 1.2, "500 K": 1.28, "600 K": 1.33}}, "dielectric_response": {"method": "Perturbation theory in r²SCAN+rVV10 by our DFT code, on a shifted 2×2×2 mesh, with the ions' part from the harmonic modes at Γ. One soft mode can dominate that part in a cell.", "known_error": "These weren't themselves checked against measurements. In 356 oxide cells both constants were a median 2% above those of a method in VASP, whose static constant erred by about 25% against measured oxides. That one was 1.6 to 1.8 times too high for five of nine films with much La or Zr, and only 0.4 to 0.6 of the four highest measured constants, those of Nb₂O₅, SrTa₂O₆, LaLuO₃ and a bismuth borate.", "electronic_dielectric_constant": 3.09, "static_dielectric_constant": 6.5, "mean_born_charges_e": {"Al": 2.79, "B": 2.04, "N": -2.08, "O": -1.82, "Si": 3.2}}, "run_times": ["r²SCAN+rVV10 relaxation, perturbation theory with a field and Allen–Feldman sums in our DFT code (99 atoms): 322 s on 16 vCPUs (AMD EPYC)."]}